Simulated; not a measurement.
{"what": "Modifying a surface, as before an etch: O replaced by S, on bare α-Al₂O₃(0001)", "coverage": "14 exchanges in the cell, which is 10.2 per nm², or 2 for each (1×1) cell of the unreconstructed face", "series": "The coverage changes, through 1, 4, 7, 10 and 14 in the cell.", "method": "Plane-wave PAW DFT in our DFT code, with a smooth cutoff centred on 570 eV, a Γ-centred 2×2 mesh, a dipole correction, and Gaussian smearing of 0.02 eV, extrapolated to zero. Slabs and gases were relaxed in r²SCAN+rVV10. RPBE, rev-vdW-DF2 and HSE06 are single points on the r²SCAN+rVV10 structures and lattice, and of those only rev-vdW-DF2 has dispersion. The cell keeps the untreated lattice, so a modified layer can be strained. Energies have no zero-point, thermal or spin–orbit terms, and none is a barrier. Each slab's energy had a search for lower electronic states, spin-polarised ones included (a lighter one in HSE06). Each gas is the lowest of a few shapes, in each functional's own lowest spin, which needn't be the measured ground state.", "starting_surface": "Al₅₆O₈₄, over 137.0 Å². The slab was cut from the bulk crystal, with 4 Al–O₃–Al layers, of which the lowest is held. Its back is bare and relaxed.", "search": "Basin hopping with short anneals, on the learned potentials PET-MAD-XS and PET-MAD-S (1.6), which have no spin, tried 51,860 structures, with the added atoms on the surface, in its bonds and beneath it. From the lowest, 200 more were tried on another learned potential. The lowest structures at a neighbouring coverage (after a further search) were also tried here, first on a learned potential. The structure shown was missed by this coverage's own search, and found by a further search from a neighbouring coverage's lowest. The surface's own atoms could move, but none was added or lost beyond the exchange, which fixes only the net composition. A structure didn't count if a molecule had come off, if two like added atoms had bonded, if one lay among the held atoms, or if it stood over 6 Å above the starting top. DFT calculated 23 of them and relaxed 19, with PET-MAD-S choosing the optimiser's steps. The lowest in this cell needn't be the real surface's form, nor one that it can reach.", "known_errors": "This surface's values haven't been checked against measurements. On elemental metals, r²SCAN+rVV10 overbound 14 measured adatoms by a mean 12% of their bonds (0.41 eV), and RPBE erred by 5%. Against nine measured enthalpies of reactions among main-group gases, the bare electronic energies were off by a mean 2% (0.16 eV) in r²SCAN+rVV10, 8% in RPBE, 5% in rev-vdW-DF2 and 2% in HSE06. Against four of tungsten's fluorides, which also lack spin–orbit coupling, r²SCAN+rVV10 overbound by a mean 7% (0.9 eV). Removal energies haven't been checked against measurements, and aren't etch rates. They can jump by several eV between coverages, with how well the hole heals. Of about 1,600 whose remaining atoms another calculation also reached, a fifth were over 10% lower with the rest in its lowest known form. RPBE's removal energies can be far below the others'. In one test each on Si, TiN and HfO₂, relaxing the slabs in RPBE at its own volume raised them by 1, 5 and 19% (up to 0.65 eV), which closed under a fifth of that difference. A second search, twice as hard and from another seed, ended over 0.05 eV a cell above or below the first in 3 of 78 plain overlayers, and in 33 of 76 rebuilt layers. Those 33 differed by a median 3% of the mean reaction energy (0.04 eV), and four by over 10%. On the same structures and one k-point, VASP differed from our DFT code by a mean 0.7% in both 173 reaction energies (0.01 eV) and 100 removal energies (0.03 eV). Lower structures can still have been missed. A rebuilt layer's shift of levels depends on the structure that its search ended in, which all the methods share. In 76 such layers a second search moved it by a mean 22% (0.24 eV) in r²SCAN+rVV10, and by up to 2 eV, with a change of sign. It moved 78 plain overlayers' shifts by a mean 4%, and seven of those by 0.05 to 0.5 eV.", "lowest_structure_in_r²SCAN+rVV10": "Back bonds broken in the cell, besides those of the atoms that were exchanged: 8. Added atoms that lie beneath a neighbour: 6. Atoms other than H, N, O, S and halogens that lie over 1.2 Å from the starting places that they best match: 7 Al (up to 3.9 Å; 6 lifted by over 1.5 Å, and at most 2.5). New bonds among the surface's own atoms: 4 Al–O.", "reaction_energies_eV (negative is downhill)": [{"reaction": "O(surface) + H₂S(g) → S(surface) + H₂O(g)", "mean_from_the_starting_surface": {"r²SCAN+rVV10": 0.84, "RPBE": 0.54, "rev-vdW-DF2": 0.72, "HSE06": 0.71}, "methods_on_its_sign": "they agree", "mean_from_10_to_14_in_the_cell": {"r²SCAN+rVV10": 1.18, "RPBE": 1.1, "rev-vdW-DF2": 1.09, "HSE06": 1.08}}, {"reaction": "O(surface) + 1/2 S₂(g) → S(surface) + 1/2 O₂(g)", "mean_from_the_starting_surface": {"r²SCAN+rVV10": 2.5, "RPBE": 2.13, "rev-vdW-DF2": 2.38, "HSE06": 2.38}, "methods_on_its_sign": "they agree"}], "the_modified_layer": {"about": "All in r²SCAN+rVV10, as means over each group. For the surface's own atoms, two numbers are the values before and after the modification. Bonds are judged by distance. A back bond joins two of the starting surface's atoms, other than H and terminal groups, and counts as broken once it's 25% longer or another atom has gone into it. ICOHP (more negative for a stronger covalent bond, and not a bond energy) and the bond order ICOBI come from our DFT code's own, still provisional projection, and compare only between bonds of the same elements. Bader's charges are left out where their basins are in doubt. Löwdin's depend on the projection, and show only trends.", "added_atoms": [{"atoms": "5 S, bonded to 3 Al", "height_over_those_Å": 1.18, "Bader_charge_e": -1.57, "Löwdin_charge_e": -0.32, "S–Al": {"length_Å": 2.325, "range_Å": [2.25, 2.64], "ICOHP_eV": -4.95, "ICOBI": 0.69}}, {"atoms": "3 S, bonded to 2 Al", "height_over_those_Å": 1.05, "Bader_charge_e": -1.52, "Löwdin_charge_e": -0.41, "S–Al": {"length_Å": 2.189, "range_Å": [2.17, 2.22], "ICOHP_eV": -6.51, "ICOBI": 0.94}}, {"atoms": "2 S, bonded to 2 Al, with at least one of those over 0.6 Å above it", "height_over_those_Å": -0.17, "Bader_charge_e": -1.52, "Löwdin_charge_e": -0.37, "S–Al": {"length_Å": 2.217, "ICOHP_eV": -5.95, "ICOBI": 0.83}}, {"atoms": "2 S, bonded to 3 Al, with at least one of those over 0.6 Å above it", "height_over_those_Å": 0.38, "Bader_charge_e": -1.59, "Löwdin_charge_e": -0.37, "S–Al": {"length_Å": 2.354, "range_Å": [2.23, 2.63], "ICOHP_eV": -4.54, "ICOBI": 0.59}}, {"atoms": "2 S, bonded to 4 Al, with at least one of those over 0.6 Å above it", "height_over_those_Å": 0.35, "Bader_charge_e": -1.64, "Löwdin_charge_e": -0.33, "S–Al": {"length_Å": 2.4, "range_Å": [2.29, 2.68], "ICOHP_eV": -4.05, "ICOBI": 0.51}}], "lowest_and_highest_added_atom_over_the_starting_top_Å": [0.18, 3.36], "mean_distance_to_the_nearest_like_added_atom_Å": {"S": 3.42}, "the_surface's_atoms": [{"atoms": "9 Al, bonded to 1 S of the added atoms", "rise_Å": -0.14, "Bader_charge_e": [2.6, 2.56], "change_of_Löwdin_charge_e": -0.1, "back_bonds_an_atom": {"before": 6.0, "kept": 4.1, "broken": 0.1, "lost_in_the_exchange": 1.8}, "kept_back_bonds": {"to": "O", "length_Å": [1.908, 1.867], "ICOHP_eV": [-4.69, -4.97], "ICOBI": [0.388, 0.439]}}, {"atoms": "3 Al, bonded to 2 S of the added atoms", "rise_Å": 0.36, "Bader_charge_e": [2.57, 2.5], "change_of_Löwdin_charge_e": -0.35, "back_bonds_an_atom": {"before": 4.0, "kept": 2.7, "lost_in_the_exchange": 1.3}, "kept_back_bonds": {"to": "O", "length_Å": [1.788, 1.845], "ICOHP_eV": [-5.84, -4.95], "ICOBI": [0.56, 0.462]}}, {"atoms": "1 Al, bonded to 3 S of the added atoms", "rise_Å": 1.35, "Bader_charge_e": [2.55, 2.42], "change_of_Löwdin_charge_e": -0.62, "back_bonds_an_atom": {"before": 3.0, "kept": 1.0, "broken": 1.0, "lost_in_the_exchange": 1.0}, "kept_back_bonds": {"to": "O", "length_Å": [1.687, 1.755], "ICOHP_eV": [-6.93, -5.74], "ICOBI": [0.701, 0.571]}}, {"atoms": "3 lifted Al, bonded to 3 S of the added atoms", "rise_Å": 2.16, "Bader_charge_e": [2.58, 2.42], "change_of_Löwdin_charge_e": -0.49, "back_bonds_an_atom": {"before": 5.0, "kept": 0.0, "broken": 2.0, "lost_in_the_exchange": 3.0, "new": {"O": 1.3}}}, {"atoms": "3 lifted Al, bonded to 4 S of the added atoms", "rise_Å": 2.0, "Bader_charge_e": [2.55, 2.36], "change_of_Löwdin_charge_e": -0.78, "back_bonds_an_atom": {"before": 3.0, "kept": 0.0, "lost_in_the_exchange": 3.0}}], "broken_back_bonds_in_the_cell": 8}, "levels_eV": {"about": "The edges are the highest filled and lowest empty levels on the mesh, from the vacuum over the top face. The whole slab's are often states of its untreated back, so the upper half's take only levels with a third or more of their weight above about the starting slab's middle, and can jump by 1 eV or more as a level crosses that share. They are a thin slab's, which may be surface states, and aren't the bulk's ionisation energy or electron affinity.", "edges": {"r²SCAN+rVV10": {"before": {"whole_slab": [-6.65, -1.29], "upper_half": [-6.65, -1.29]}, "after": {"whole_slab": [-6.92, -3.49], "upper_half": [-6.92, -3.22]}}, "HSE06": {"before": {"whole_slab": [-7.37, -1.19], "upper_half": [-7.37, -1.19]}, "after": {"whole_slab": [-7.36, -3.44], "upper_half": [-7.36, -3.03]}}}, "rise_of_the_vacuum_level_over_the_held_atoms'_potential": {"r²SCAN+rVV10": 2.28, "RPBE": 2.21, "rev-vdW-DF2": 2.08, "HSE06": 2.31}}, "other_structures": {"others_that_r²SCAN+rVV10_relaxed_to_within_0.01_to_0.2_eV_a_cell": 2, "some_with_other_sites_or_bonds (which needn't be the next lowest)": [{"r²SCAN+rVV10_energy_above_this_one_eV_a_cell": 0.8, "added_atoms": "5 S bonded to 2 Al; 5 S bonded to 3 Al; 3 S bonded to 3 Al, with at least one of those over 0.6 Å above it; 1 S bonded to 4 Al, with at least one of those over 0.6 Å above it. Broken bonds of the surface's own: 16. New ones: 6."}, {"r²SCAN+rVV10_energy_above_this_one_eV_a_cell": 0.8, "added_atoms": "6 S bonded to 3 Al; 4 S bonded to 2 Al; 3 S bonded to 3 Al, with at least one of those over 0.6 Å above it; 1 S bonded to 4 Al, with at least one of those over 0.6 Å above it. Broken bonds of the surface's own: 16. New ones: 6."}]}, "structure": {"about": "Relaxed in r²SCAN+rVV10, in Cartesian Å, and without its 63 deepest atoms.", "cell": [[12.576, 0.0, 0.0], [-6.288, 10.891, 0.0], [0.0, 0.0, 26.0]], "added": ["S 6.73 1.84 12.13", "S -1.23 8.55 12.07", "S 3.29 1.03 11.66", "S 4.17 4.68 11.42", "S 9.71 3.57 11.38", "S 0.85 3.41 11.31", "S 2.04 7.03 10.55", "S -0.34 0.73 9.63", "S 9.06 0.45 9.34", "S -1.43 6.33 9.25", "S 5.67 7.71 9.20", "S -0.05 9.62 9.13", "S -3.50 9.63 9.11", "S 5.30 2.09 8.94"], "others": ["Al 4.95 2.60 11.10", "Al -2.02 10.09 10.77", "Al 8.12 2.13 10.47", "Al -0.02 7.70 10.42", "Al -1.07 2.71 10.28", "Al 1.66 1.59 10.12", "Al 1.97 4.89 9.99", "Al 4.72 5.59 9.43", "Al 9.31 4.38 9.28", "O 8.05 3.13 8.86", "O -1.72 3.39 8.65", "O 3.29 4.72 8.62", "O 6.08 4.94 8.56", "O 8.64 5.83 8.56", "O 2.42 1.86 8.56", "O 0.91 4.64 8.55", "Al 7.06 6.24 7.84", "Al -0.66 4.70 7.78", "Al 3.55 3.05 7.78", "Al 8.18 1.66 7.73", "Al -1.82 9.37 7.66", "Al 6.29 3.66 7.35", "Al -2.79 6.64 7.33", "Al 2.53 0.57 7.24", "Al 10.96 2.05 7.23", "Al 1.92 5.19 7.17", "Al 5.32 8.34 7.06", "Al 0.93 9.78 7.05", "O -1.59 7.89 6.59", "O 8.25 7.23 6.54", "O 9.28 2.52 6.53", "O -2.24 5.10 6.53", "O 6.77 2.04 6.52", "O -0.50 3.25 6.49", "O 8.34 0.14 6.47", "O 4.71 4.01 6.46", "O -0.72 10.32 6.46", "O 3.87 1.63 6.45", "O 3.78 8.83 6.45", "O 7.49 4.75 6.44", "O 6.59 9.39 6.44", "O 1.21 8.22 6.43", "O 2.26 3.57 6.43", "O 11.10 0.51 6.43", "O 5.81 6.67 6.42", "O 0.23 5.66 6.42", "O 3.04 6.29 6.41", "O -3.17 9.87 6.40", "O 1.10 1.01 6.38", "Al 9.01 4.15 5.61", "Al 5.39 1.07 5.60", "Al -4.53 8.82 5.59", "Al -0.03 7.26 5.59", "Al 3.61 10.39 5.58", "Al 4.49 5.67 5.58", "Al 0.94 2.58 5.56", "Al 6.27 10.89 5.35", "Al 2.69 7.77 5.35", "Al 7.18 6.20 5.17", "Al -0.87 4.67 5.16", "Al 3.61 3.10 5.15", "Al 8.09 1.55 5.13", "Al -1.85 9.37 5.09"]}, "beyond_DFT": {"method": "The RPA is exact exchange and the random-phase approximation's correlation on PBEsol's orbitals, in our DFT code, as single points without spin on the r²SCAN+rVV10 structures, and rSE adds renormalised single excitations. The slabs have one shifted k-point, or 2×2 where that needed a large correction, and 10 Å or more of vacuum, and the response a cutoff of 200 eV, with our DFT code's own corrections for the mesh and that cutoff. A 2×2 mesh moved three such energies by at most 2%, and six with large corrections by 1 to 22% (about 0.02 eV at most). 400 eV moved three on Si(100) by about 1%. These values haven't been checked against measurements.", "k_mesh": "1×1", "reaction": "O(surface) + H₂S(g) → S(surface) + H₂O(g)", "mean_from_the_starting_surface_eV": {"RPA": 0.87, "RPA+rSE": 0.96}}, "run_times": ["r²SCAN+rVV10 relaxation of the starting surface in our DFT code, with other functionals' single points (140 atoms): 652 s on 16 vCPUs (AMD EPYC).", "r²SCAN+rVV10 relaxations of a gas in our DFT code, with other functionals' single points, 4 runs (2 to 3 atoms): 143 to 800 s each on 8 vCPUs (AMD EPYC).", "relaxations with the treatment undone, on the learned potential PET-MAD-S (1.6): 106 s on 16 vCPUs (Intel Xeon 6975P-C).", "HSE06 single points in our DFT code, from r²SCAN+rVV10's states (140 atoms): 32 s on one H200.", "basin hopping on the learned potentials PET-MAD-XS and PET-MAD-S (1.6), 3 runs (140 atoms): 7,201 to 13,903 s each on 16 vCPUs (AMD EPYC).", "random changes to structures, with no calculation: 9 s on 4 vCPUs (AMD EPYC).", "relaxations with a learned potential, and not DFT, 2 runs (140 atoms): 4 to 14 s each on one shared H100.", "r²SCAN+rVV10 relaxations of a coverage's candidates in our DFT code, with other functionals' single points, 2 runs (140 atoms): 968 to 1,675 s each on 16 vCPUs (AMD EPYC, Intel Xeon 6975P-C).", "HSE06 single points in our DFT code, from r²SCAN+rVV10's states (140 atoms): 37 s on one H100.", "the RPA on PBEsol's orbitals, in our DFT code, 4 runs (3 to 140 atoms): 13 to 65 s each on one H100."]}